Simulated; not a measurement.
{"formula": "SnAs3", "space_group": "Pmm2", "property": "relaxed structure and formation energy", "method": {"name": "r²SCAN", "program": "dft", "known_error": "On compounds other than oxides and halides in our tests, it missed measured formation enthalpies by 0.06 eV per atom and volumes by 1.6% on average. Its competing phases and elements may have used any of our builds. Put on one zero, their energies agreed within 0.13 meV per atom in nine of ten, but about one magnetic run in fifty ended in another state."}, "notes": ["A learned potential took the relaxation's first steps, and DFT finished it. No distortion of lower symmetry was looked for, except any that an order of spins or orbitals brings, so the crystal may be unstable against one.", "The values with spin–orbit coupling rest on a further run, with no atom moved. All the others leave it out.", "The hull is built from a list of measured and predicted phases of these elements, in the same method. Most of those were relaxed by a learned potential and then loosely by DFT, which in a few left the potential's cell as it was.", "The states at the Fermi level are averaged over about 0.1 eV.", "A label such as As1 counts that element's sites, in the structure's order.", "r²SCAN puts grey tin, the reference for Sn, about 0.1 eV per atom too far below white tin, the metal (against the real difference in Mehl et al., arXiv:2010.07168). So a metal's formation energy can be about 0.1 eV too high for each Sn atom, as our fit to measured intermetallics also finds, with a wide scatter. That changes its energy above the hull only where elemental Sn is a competing phase."], "structure": {"cell": {"a": 3.878, "b": 5.532, "c": 4.343}, "sites": [["Sn", "1a", 0, 0, 0], ["As", "1b", 0, 0.5, 0.1375], ["As", "1c", 0.5, 0, 0.5709], ["As", "1d", 0.5, 0.5, 0.5084]], "relaxed_in": "r²SCAN", "before_relaxation": {"source": "a calculated one from the Alexandria database", "space_group": "Pmm2", "cell": {"a": 3.936, "b": 5.477, "c": 4.504}, "sites": [["Sn", "1a", 0, 0, 0], ["As", "1b", 0, 0.5, 0.1476], ["As", "1c", 0.5, 0, 0.5846], ["As", "1d", 0.5, 0.5, 0.5129]]}}, "values": {"formation_energy_eV_per_atom": 0.038, "energy_above_hull_meV_per_atom": 78, "cohesive_energy_eV_per_atom": 2.93, "band_gap_eV": 0.0, "states_at_fermi_level_per_eV_per_atom": 0.33, "unenhanced_sommerfeld_coefficient_mJ_per_K2_per_mol_of_atoms": 0.77, "density_g_per_cm3": 6.12, "volume_Å3_per_atom": 23.29, "magnetic_order": "none", "formation_energy_with_spin_orbit_eV_per_atom": 0.04, "band_gap_with_spin_orbit_eV": 0.0, "states_at_fermi_level_with_spin_orbit_per_eV_per_atom": 0.33, "dimensions_of_bonding": 3, "is_polar": true, "nearest_neighbours_Å": {"As–As": 2.52, "Sn–As": 2.69}, "neighbours": {"Sn": "6 As (2 at 2.69, 2 at 2.83 and 2 at 3.15 Å)", "As1": "2 As at 2.52 Å (101° apart) and 2 Sn at 2.83 Å", "As2": "4 Sn (2 at 2.69 and 2 at 3.15 Å) and 2 As at 2.78 Å", "As3": "4 As (2 at 2.52 and 2 at 2.78 Å)"}, "shortest_distances_of_other_pairs_Å": {"Sn–Sn": 3.88}, "lowest_mixture_of_other_formulas": [{"formula": "SnAs2", "space_group": "Pbam", "share_of_atoms": 0.75, "formation_energy_eV_per_atom": -0.054, "structure_is_by_analogy": true}, {"formula": "As", "share_of_atoms": 0.25}], "energy_above_that_mixture_meV_per_atom": 78}, "notes_on_the_results": {"notes": ["Through its 6 As, Sn shares edges with 4 Sn, and corners with 6 Sn (Sn–As–Sn 156 to 172°).", "The formation energy is relative to grey Sn and black As (not its usual form).", "Another structure of this formula, one built by analogy with a form of SnP₃, in space group R-3m, lies 78 meV per atom below the crystal. That structure has a formation energy of −0.040 eV per atom and 24.5 Å³ per atom, and is listed with 8 atoms in its primitive cell. On its own mesh of k-points, that structure's gap is zero in r²SCAN.", "No moments survive from a start with parallel spins."]}, "run_times": {"relaxation_and_ground_state": ["The learned potential PET-MAD, first guess at the structure, which DFT may not use (4 atoms): 16 s on 4 vCPUs (AMD EPYC).", "r²SCAN single point, 3 runs (4 atoms): from 6 s (336 k-points, light settings) to 22 s (336 k-points, spin-polarised, light settings) on 4 vCPUs (Intel Xeon), summing to 41 s.", "r²SCAN relaxation (4 atoms, 420 k-points, 8 steps): 38 s on 4 vCPUs (Intel Xeon).", "r²SCAN relaxation (4 atoms, 2,288 k-points, 8 steps): 39 s on 16 vCPUs (Intel Xeon).", "r²SCAN single point with band energies (4 atoms, 480 k-points, bands at 374 k-points): 17 s on 4 vCPUs (Intel Xeon).", "r²SCAN single point with density of states (4 atoms, 1,872 k-points): 26 s on 16 vCPUs (Intel Xeon).", "r²SCAN+SOC single point with density of states (4 atoms, 1,872 k-points): 55 s on 16 vCPUs (Intel Xeon).", "Together these used 39 vCPU-minutes."]}}